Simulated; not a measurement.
{"formula": "Ir5Ga4Al", "space_group": "P4/mmm", "property": "orbital make-up of the electronic states", "method": {"name": "r²SCAN, with Löwdin's projections of the states", "program": "our DFT code", "known_error": "In our tests on 61 crystals, our DFT code and VASP agreed within 0.05 eV on a centre and 1 point on a share nine times in ten, but another choice of orbitals often changes a share by 10 to 60% of itself, and typically moves a centre by 0.1 eV, or by 0.3 for an early metal's d and 0.7 for a metal's p."}, "notes": ["Our DFT code projects the states on free atoms' orbitals, made orthogonal by Löwdin's method, and our own script averages over energy, so counts and shares are approximate.", "A shell's centre is the mean energy of the middle 80% of its filled states, over all its element's atoms, and its marks are the means around their 10% and 90% points. Its count includes its share of the bonds, so a formally empty shell has one too.", "Energies are from the Fermi level, and states are counted down to −12 eV, or −17 for Ga 4s, Ga 4p and Al 3p. A shell may have gaps between its marks, so its centre is a mean and needn't be a level. Weight in a distant band can pull a mark far out, and the centre too.", "Densities of states are of both spins, and are converged to about 5%, except beside narrow peaks and in dips. Those at the Fermi level are averaged over about 0.1 eV, so beside a steep edge they take in its tail.", "The rest of the states lies in shells that aren't named, such as most elements' outer s, or in no orbital, as between the atoms. Most metals' empty p shells aren't projected on, so their neighbours' counts and shares take in part of that weight.", "These states are calculated without spin–orbit coupling, which would split Ir 5d."], "structure": {"cell": {"a": 2.981, "c": 15.495}, "sites": [["Ir", "1a", 0, 0, 0], ["Ir", "2g", 0, 0, 0.2035], ["Ir", "2g", 0, 0, 0.4029], ["Ga", "2h", 0.5, 0.5, 0.1008], ["Ga", "2h", 0.5, 0.5, 0.302], ["Al", "1d", 0.5, 0.5, 0.5]], "relaxed_in": "r²SCAN", "starting_structure": "a calculated one from the Alexandria database"}, "values": {"filled_shells": {"Ir 5d": {"electrons_per_atom": 8.1, "centre_eV": -3.73, "lower_mark_eV": -6.6, "upper_mark_eV": -1.8}, "Ga 4s": {"electrons_per_atom": 1.0, "centre_eV": -8.77, "lower_mark_eV": -11.5, "upper_mark_eV": -4.8}, "Ga 4p": {"electrons_per_atom": 2.2, "centre_eV": -5.63, "lower_mark_eV": -9.9, "upper_mark_eV": -2.2}, "Al 3p": {"electrons_per_atom": 2.1, "centre_eV": -5.64, "lower_mark_eV": -9.5, "upper_mark_eV": -2.3}}, "states_at_the_fermi_level_per_eV_per_atom": 0.36, "mean_states_per_eV_per_atom_in_ranges_from_the_fermi_level": {"−1.5 to 0 eV": 0.21, "−0.3 to 0 eV": 0.26, "0 to 0.3 eV": 0.35, "0 to 1.5 eV": 0.47}, "shares_at_the_fermi_level_percent": {"Ir 5d": 72, "Ga 4p": 12, "Ga 4s": 6, "Al 3p": 2, "the rest": 8}, "states_at_the_fermi_level_per_eV_per_atom_of_its_element": {"Ir 5d": 0.51, "Ga 4s": 0.056, "Ga 4p": 0.1, "Al 3p": 0.075}}, "ground_state": {"method": "r²SCAN", "program": "our DFT code", "energy_above_hull_meV_per_atom": 12, "magnetic_order": "none"}, "notes_on_the_results": {"notes": ["Within 1.5 eV of the Fermi level the density of states, per eV and atom and averaged over about 0.1 eV, is highest (0.80) at +0.70 eV. It stays above half of that from +0.48 to +1.13 eV. Within 1.5 eV of the Fermi level it is lowest (0.14) at −0.40 eV."]}, "run_times": {"this_property": ["Our DFT code, r²SCAN single point with density of states (10 atoms, 432 k-points, 2,420-point k-mesh for the density of states): 17 s on 16 vCPUs (AMD EPYC)."]}}